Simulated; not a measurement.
{"formula": "Gd2Ti2O7", "space_group": "Fd-3m", "property": "a calculation that gave no result", "of": {"calculation": "a search for hops in a learned potential", "settings": {"ion": "O", "by": "interstitial"}}, "method": {"name": "a search for hops in a learned potential, for the crystal as relaxed in r²SCAN", "program": "UPET 0.3.1, and the DFT code"}, "notes": ["The remaining notes are on the crystal's structure and ground state.", "In a wide-gap oxide of Ti, V, Nb, Ta, Mo or W, the gap in r²SCAN is typically 0 to 15% below the measured edge of absorption, by our tests.", "r²SCAN can choose the wrong magnetic order, or give one to a crystal that really has none."], "caution": "The crystal's structure or ground state is in some doubt; see the notes after the results.", "structure": {"origin_choice": 2, "cell": {"a": 10.178}, "sites": [["Gd", "16c", 0, 0, 0], ["Ti", "16d", 0.5, 0.5, 0.5], ["O", "8a", 0.125, 0.125, 0.125], ["O", "48f", 0.4225, 0.125, 0.125]], "relaxed_in": "r²SCAN", "starting_structure": "a calculated one from the Materials Project"}, "ground_state": {"method": "r²SCAN", "program": "dft", "energy_above_hull_meV_per_atom": 0, "magnetic_order": "antiferromagnetic"}, "notes_on_the_results": {"notes": ["No barrier is given for interstitial O, since the search in the learned potential failed to reach the saddle of a hop that may decide the barrier. So DFT had no sound path to calculate. The search ran in the learned potential PET-OMat, in a supercell of 88 atoms that repeats every 10.2 Å, with the crystal's lattice held. The interstitial and its saddles were then relaxed again in a cell of 176 atoms (14.4 Å), whose energies are given. The potential has no notion of charge. The interstitial can rest in several forms. Form A is at (0.12, 0.62, 0.12), with 4 Ti at 2.02 Å and 6 O at 2.33 Å. Form B, which is 1.03 eV higher, is a pair of O atoms 1.47 Å apart that share one O2 site. Form C, which is 1.13 eV higher, is at (0.10, 0.35, 0.10), with 1 Ti at 2.20 Å and 1 O at 1.45 Å. Energies are counted from the interstitial's lowest form. The interstitial's lowest hops are one from form B to form B, in which 3 atoms move together, by 1.98, 0.77 and 0.76 Å, with its saddle at 1.09 eV in the smaller cell; one from form B to form B, of 0.90 Å along ⟨110⟩, at 1.12 eV (0.59 in the smaller cell); one from form B to form C, in which 3 atoms move together, by 2.03, 0.81 and 0.76 Å, at 1.13 eV in the smaller cell; one from form B to form B, in which 3 atoms move together, by 2.28, 0.77 and 0.77 Å, at 1.22 eV in the smaller cell; one from form B to form B, in which 3 atoms move together, by 1.62, 0.77 and 0.77 Å, at 1.22 eV in the smaller cell. A saddle that is given only for the smaller cell couldn't be followed into the larger. Of 22 candidate hops, 10 were followed to a saddle. As the potential relaxes them, without DFT, the hops that it followed to a saddle cross the crystal in all three directions at 1.12 eV, which is at best an upper limit. That figure doesn't count as a value. Halfway along, and roughly relaxed by the potential in the smaller cell, one hop whose saddle wasn't reached lies at 0.56 eV. The search broke down there, so that is no result. Every barrier, place, length and energy here, but the perfect crystal's, comes from structures that the learned potential relaxed and DFT didn't. Fixed settings of the search for hops, unless a run says otherwise: BFGS relaxes the defect's forms to 0.015 eV/Å or for 150 steps, whichever comes first. A band starts with 5 to 9 images between its ends, and has springs of 1 eV/Å² and the improved tangent. FIRE moves it to 0.3 eV/Å or for 25 steps, and then, with its top image climbing and looser limits for the others, to 0.04 eV/Å or for 80 steps. A band that passes a resting place is split there. A top image that hasn't settled is then moved on its own, by BFGS. A hop is given up if its ends relax to other places, if over 0.12 eV/Å is left on its top image, or if an atom jumps over 2.2 Å between images. In a larger cell BFGS relaxes each form and saddle to 0.01 eV/Å or for 110 steps, with a saddle kept from moving along its band. Any band still running 120 minutes into the search is stopped, and so is any relaxation at 180 minutes. Within one search, any second potential only recalculates the energies, with no atom moved, and its figures aren't given here.", "In hindsight, the atoms don't move in step in the hops whose moves are 1.98, 0.77 and 0.76 Å; and 2.03, 0.81 and 0.76 Å, though they're said to move together. At the top of each path, at least one of them has under a third of the fastest one's pace, for the length of its move.", "The remaining notes are on the crystal's structure and ground state.", "Learned potentials relaxed some other structures of this formula and put them higher, and DFT didn't calculate them, so one may still be lower."]}, "run_times": {"this_calculation": ["The learned potential PET-OMat, relaxations and nudged elastic bands for an interstitial's hops (89 atoms, at least 10 paths, minima and saddles relaxed again with 177 atoms): 61 min on 16 vCPUs (AMD EPYC)."]}}